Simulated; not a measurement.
{"formula": "AgCrO2", "space_group": "R-3m", "property": "infrared spectrum", "method": {"name": "r²SCAN+U (U = 1 eV on Cr), from the harmonic vibrations at Γ and the Born charges, with those charges from Berry phases, and with the electronic permittivity in HSE06", "program": "dft", "known_error": "In our tests of r²SCAN on 200 measured infrared and Raman lines of 41 crystals, half of the frequencies were within 1.6% and nine in ten within 7%, soft ones worst, but no intensity was compared with a measurement; none of those tests was on a magnet."}, "notes": ["By symmetry, the optical modes are A1g + Eg, seen in Raman spectra alone; and 2A2u + 2Eu, seen in infrared spectra alone.", "Only a few kinds of bond are examined in naming a mode's motion, so it may also stretch others.", "The lines are at their harmonic, transverse frequencies. Stability away from Γ wasn't calculated. Intensities are areas, averaged over directions and for a mole of the formula as it's written. A relative one has the largest as 100, and is null where symmetry forbids the line. Brackets give the direction of the field that is absorbed. Only the main shares of the kinetic energy are given.", "The remaining notes are on the crystal's structure and ground state.", "In our tests on oxides, the gap in r²SCAN with a U missed measured ones by 0.5 eV on average, and was about as often too wide as too narrow.", "r²SCAN+U can choose the wrong magnetic order, or give one to a crystal that really has none."], "caution": "Some of these results are doubtful; see the notes after them.", "structure": {"cell": {"a": 2.996, "c": 18.548}, "sites": [["Ag", "3a", 0, 0, 0], ["Cr", "3b", 0, 0, 0.5], ["O", "6c", 0, 0, 0.1131]], "relaxed_in": "r²SCAN+U (U = 1 eV on Cr)", "starting_structure": "a measured one from the Crystallography Open Database"}, "values": {"infrared_active_lines": 4, "strongest_line_cm-1": 489, "its_intensity_km_per_mol": 1711, "total_intensity_km_per_mol": 2310, "highest_polar_longitudinal_frequency_cm-1": 701, "lines": [{"frequency_cm-1": 91, "symmetry": "Eu (⊥ c)", "relative_intensity": 0, "raman_active": false, "kinetic_energy": "Ag 44%, Cr 38%, O 18%"}, {"frequency_cm-1": 307, "symmetry": "A2u (∥ c)", "relative_intensity": 0, "raman_active": false, "kinetic_energy": "Cr 51%, Ag 42%"}, {"frequency_cm-1": 457, "symmetry": "Eg", "relative_intensity": null, "raman_active": true, "kinetic_energy": "O 100%", "motion": "stretches Cr–O"}, {"frequency_cm-1": 489, "symmetry": "Eu (⊥ c)", "relative_intensity": 100, "raman_active": false, "kinetic_energy": "O 65%, Cr 34%", "motion": "stretches Cr–O"}, {"frequency_cm-1": 618, "symmetry": "A2u (∥ c)", "relative_intensity": 34, "raman_active": false, "kinetic_energy": "O 76%, Cr 22%", "motion": "stretches Cr–O and Ag–O"}, {"frequency_cm-1": 640, "symmetry": "A1g", "relative_intensity": null, "raman_active": true, "kinetic_energy": "O 100%", "motion": "stretches Ag–O and Cr–O"}]}, "ground_state": {"method": "r²SCAN+U", "program": "dft", "energy_above_hull_meV_per_atom": 0, "magnetic_order": "antiferromagnetic"}, "notes_on_the_results": {"notes": ["The field's k-mesh was a little too coarse. So HSE06's response is corrected by half of the change that PBEsol+U shows from that mesh to a converged one, since HSE06's electronic permittivity changed by about that share in our tests. Uncorrected, the mean electronic permittivity is 5.82. In our tests HSE06's electronic permittivity was 5% below the measured one in MnO, and 7 to 25% below PBEsol+U's in four oxides.", "The Born charges, as means over directions and each element's atoms, are 1.12 for Ag, 3.15 for Cr and −2.14 for O. A line's dipole needn't follow from the mean Born charges, since their principal values run from 0.69 to 1.98 for Ag and from 2.00 to 3.72 for Cr."]}, "run_times": {"this_property": ["r²SCAN+U finite-difference Γ-point phonons with their ground state (8 atoms, 196 k-points, spin-polarised): 1.7 min on 16 vCPUs (AMD EPYC).", "r²SCAN+U single point with Berry-phase polarisation, 5 runs (8 atoms, 10×10×10 k-mesh, spin-polarised): 19 to 78 s each on 16 vCPUs (AMD EPYC), summing to 5.0 min.", "HSE06 single point (8 atoms, 49 k-points, spin-polarised): 14 s on 16 vCPUs (AMD EPYC).", "HSE06 DFPT permittivity and Born charges with their ground state (8 atoms, 49 k-points, spin-polarised): 5.5 min on 16 vCPUs (AMD EPYC).", "PBEsol+U single point, 2 runs (8 atoms, spin-polarised): 9 s (121 k-points) and 10 s (400 k-points) on 4 vCPUs (AMD EPYC).", "PBEsol+U single point with band energies, 3 runs (8 atoms, 400 k-points, spin-polarised): from 14 s (bands at 15 k-points) to 18 s (bands at 33 k-points) on 4 vCPUs (AMD EPYC), summing to 48 s.", "PBEsol+U DFPT permittivity and Born charges with their ground state (8 atoms, 49 k-points, spin-polarised): 59 s on 4 vCPUs (AMD EPYC).", "PBEsol+U DFPT permittivity and Born charges with their ground state (8 atoms, 196 k-points, 448-point k-mesh for the field's response in a reduced basis, 1,600-point k-mesh for the sum of the electric susceptibility, spin-polarised): 3.0 min on 16 vCPUs (AMD EPYC).", "Together these used 4.3 vCPU-hours."]}}